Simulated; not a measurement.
{"property": "XPS core-level shifts at a defect", "host": "diamond", "formula": "C", "space_group": "Fd-3m", "defect": "Al on a site of C next to O on a site of C", "symbol": "Al_C–O_C(-1)", "charge": -1, "series": ["Core-level shifts of O in diamond", "Core-level shifts of Al in diamond", "Core-level shifts of the host's atoms around a guest on a site of C next to O on a site of C in diamond"], "method": "Every value is calculated by DFT, and not measured, in the plane-wave PAW program VASP 6.6.1. The cell has 216 sites, on a lattice from r²SCAN in our DFT code, with one mean-value k-point, a cutoff of 410 eV and the PAW files Al_GW, C and O. The start is the lowest state of this charge in an earlier search of many sites, shapes and spins, in r²SCAN and HSE06. Its relaxation is in the meta-GGA r²SCAN, as a closed shell. That state's bonds, charges and core levels are used to choose at most three atoms, within 5.5 Å of the defect. On that structure, r²SCAN, the screened hybrid HSE06 and the GGA PBEsol give each one's binding energy as the difference of two total energies (ΔSCF), without and with a whole core hole. Its electron leaves the cell, the valence electrons relax, and the atoms and the other core electrons are held. The hole has no spin, and there is no spin–orbit coupling. Such an energy holds a constant of the PAW file, so only its shift is given, from a reference in the same supercell. Our own code aligns each cell with the perfect one by its far atoms' core levels, and takes out the potential of a charged defect's images, as Kumagai and Oba's point charges (Phys. Rev. B 89, 195205) in the crystal's calculated static permittivity. The warm-ups start from neutral atoms' density, which in a charged cell draws a harmless warning from VASP's mixer (BRMIX).", "definitions": "A positive shift is to a higher binding energy. It's that between two peaks of one sample, with one Fermi level, in the limit of few defects. A defect that moves the Fermi level also moves all the peaks together, which isn't counted. A charged defect's own potential is counted, with no screening by free carriers or by a nearby defect of the other sign. The initial-state part is from the Kohn–Sham core level in the ground state, and the screening part is the rest, which is negative where the electrons screen the hole better than at the reference. The final state is the one that an SCF with a closed shell reached, and there are no satellites, widths or intensities. Few atoms lie beside a dilute defect, so a shift doesn't show that its peak could be seen. A small v is a vacancy.", "lab_check": "This method missed its lab check, whose mark was a mean miss of 25%. On 36 shifts of a host's atom with one or two known bonds changed, r²SCAN's mean miss was 0.63 eV, or 56% of the measured shifts' mean size (59% in HSE06 and 52% in PBEsol). Of the 34 that were measured at 0.3 eV or more, it gave 33 the right sign and 1 almost no shift, but it gave the smaller shift of Si–H in silicon the wrong sign. All are lines of O, C, Si, Ge or As, so no metal's line was checked, and none was measured at a lone defect in a bulk crystal. They are of the same bond at a surface, at an interface or in a film, where its strain, screening and charge differ. Our shift was too large in 13 of the 14 where our defect was charged (mostly O–H), and too small in 15 of the 22 where it was neutral. On 6 shifts between two forms of a guest, mostly in heavily doped or implanted samples, r²SCAN's mean miss was 2.55 eV (89%), with every sign right. Most of that miss is from two shifts in SiO₂ between forms of opposite charge, which it made about 2.5 times too large.", "known_error": "In our tests in r²SCAN, a cell about twice as large moved 35 shifts at 16 charged defects by a mean 0.02 eV (1.5% of their mean size) and at most 0.08, and 12 shifts at 6 neutral ones by a mean 0.04 eV (6%) and at most 0.15, at a deep defect in silicon. A cutoff of 600 eV with harder PAW files for the light elements moved 20 shifts by a mean 0.01 eV (0.7%). Like atoms' core levels in the perfect cells differ by up to 0.04 eV, and mostly by under 0.01, so a shift of under 0.1 eV means little. Searching 61 defects again, with three times the random moves, found a lower state at 7 of their 183 stable charges (4%).", "notes": ["With one k-point, atoms that should be alike beside a deep defect in silicon can differ in their places and shifts, and the most shifted of them is the one given. This host has shown the same error.", "In our tests on a few gas molecules, the frozen core of this PAW file for Al put two Al 2p shifts a mean 0.15 eV (12%) off all-electron ΔSCF's in PySCF."], "lines": [{"line": "O 1s", "atom": "O1", "which": "the defect's own O", "neighbours_in_r²SCAN": "2 C at 1.40 Å and 1 Al at 1.67 Å", "against": "the line of O_i(0) in the same crystal", "shift_eV": {"r²SCAN": 0.46, "HSE06": 0.47, "PBEsol": 0.39}, "agreement_between_methods": "The three methods agree on the sign. They span 0.08 eV, or 18% of their mean size.", "parts_in_r²SCAN_eV": {"initial_state": 0.86, "screening": -0.4}, "alignment_and_images_included_in_r²SCAN_eV": -0.63, "reference_sites_in_r²SCAN": [{"neighbours": "2 C at 1.27 Å"}]}, {"line": "Al 2p", "atom": "Al2", "which": "the defect's own Al", "neighbours_in_r²SCAN": "1 O at 1.67 Å and 4 C at 1.79 to 2.23 Å", "against": "the line of Al_C(-1) in the same crystal", "shift_eV": {"r²SCAN": 1.09, "HSE06": 1.1, "PBEsol": 1.01}, "agreement_between_methods": "The three methods agree on the sign. They span 0.09 eV, or 8% of their mean size.", "parts_in_r²SCAN_eV": {"initial_state": 1.04, "screening": 0.05}, "alignment_and_images_included_in_r²SCAN_eV": 0.01, "reference_sites_in_r²SCAN": [{"neighbours": "4 C at 1.77 Å"}]}, {"line": "C 1s", "atom": "C10", "which": "the C whose bonds the defect changes most, or one of several such, which is on or near a site of its own, 2.2 Å from the nearest part of the defect", "neighbours_in_r²SCAN": "3 C at 1.48 to 1.55 Å and 1 Al at 2.23 Å", "against": "the line of C in the perfect crystal", "shift_eV": {"r²SCAN": -3.67, "HSE06": -3.76, "PBEsol": -3.52}, "agreement_between_methods": "The three methods agree on the sign. They span 0.24 eV, or 7% of their mean size.", "parts_in_r²SCAN_eV": {"initial_state": -3.52, "screening": -0.15}, "alignment_and_images_included_in_r²SCAN_eV": -0.55, "reference_sites_in_r²SCAN": [{"neighbours": "4 C at 1.54 Å"}]}], "structure_in_r²SCAN": {"shape": "One O lies 0.60 Å from a 4-fold site of C, with 2 C at 1.40 Å and 1 Al at 1.67 Å. One Al lies 0.34 Å from a 4-fold site of C, with 1 O at 1.67 Å and 4 C at 1.79 to 2.23 Å. Those two atoms are 1.67 Å apart.", "largest_force_eV_per_Å": 0.02, "triplet_above_the_closed_shell_at_this_structure_and_k_point_eV": 2.8, "nearest_and_most_shifted_atoms": {"columns": "atom, x, y and z (Å from the defect's middle), and initial-state shift (eV; Al 2p, C 1s and O 1s) from its own site in the perfect crystal, or for one of the defect's own atoms from its reference", "rows": ["O1 -0.286 0.732 -0.287 +0.86", "Al2 0.286 -0.732 0.288 +1.04", "C3 0.578 1.229 -1.275 +1.19", "C4 -1.276 1.227 0.577 +1.19", "C5 -0.502 -1.757 1.521 -3.23", "C6 1.520 -1.757 -0.502 -3.21", "C7 1.457 0.229 1.457 -3.10", "C8 1.477 2.016 -0.363 -0.59", "C9 -0.363 2.016 1.477 -0.58", "C10 -1.285 -0.940 -1.283 -3.52", "C11 -0.354 1.986 -2.170 -0.40", "C12 -2.171 1.986 -0.354 -0.39", "C13 0.543 2.872 0.544 -0.43", "C14 0.555 -2.591 -1.309 -1.10", "C15 -1.310 -2.592 0.555 -1.11", "C16 -1.256 2.853 -1.255 -0.29", "C17 -2.170 -1.708 -0.381 -1.25", "C18 -0.381 -1.707 -2.170 -1.25"]}, "references": {"Al_C(-1)": "One Al lies on a 4-fold site of C, with 4 C at 1.77 Å.", "O_i(0)": "One O lies 0.88 Å from a 4-fold site of C, with 2 C at 1.27 Å. Of the host's other atoms, these have drawn apart: C–C from 1.54 to 2.38 Å."}, "primitive_cell_Å": ["0.0000 1.7799 -1.7799", "-1.7799 -1.7799 0.0000", "0.0000 1.7799 1.7799"], "supercell_matrix": [[-3, 0, 3], [-3, 0, -3], [-3, -6, -3]], "nearest_image_Å": 10.7}, "run_times": ["r²SCAN relaxation in VASP, with core levels and a triplet's single point, 3 runs (216 to 217 atoms): 361 to 411 s each on 16 vCPUs (AMD EPYC).", "r²SCAN relaxation of the perfect cell in VASP, with core levels and Bader charges (216 atoms): 156 s on 16 vCPUs (AMD EPYC).", "r²SCAN single point in VASP, and its Bader charges in critic2 (216 atoms): 141 s on 16 vCPUs (AMD EPYC).", "r²SCAN single points without a core hole and with each, in VASP, from a semilocal warm-up, 4 runs (216 to 217 atoms): 153 to 526 s each on 16 vCPUs (AMD EPYC, Intel Xeon).", "HSE06 single point without a core hole, in VASP, from a semilocal warm-up, 4 runs (216 to 217 atoms): 295 to 385 s each on 16 vCPUs (AMD EPYC).", "HSE06 single point with a core hole, in VASP, from a semilocal warm-up, 6 runs (216 to 217 atoms): 318 to 444 s each on 16 vCPUs (AMD EPYC, Intel Xeon).", "PBEsol single points without a core hole and with each, in VASP, from a semilocal warm-up, 4 runs (216 to 217 atoms): 115 to 271 s each on 16 vCPUs (AMD EPYC).", "PBEsol single point without a core hole, in VASP, from a semilocal warm-up (216 atoms): 80 s on 16 vCPUs (AMD EPYC)."]}